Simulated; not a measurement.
{"what": "The least recoil energy that knocks OH off a surface, as in sputtering and in the ion step of plasma atomic layer etching", "surface": "bare α-quartz SiO₂(0001), closed by siloxane bridges, then modified (added HCl: 5 in the cell, or 3.5 per nm²)", "kick": "It's given to the group OH, led by its O, along the outward normal. All its atoms get the same velocity, whereas a real collision usually hits one. Of a recoil of the O alone, only 94% would be the motion of the group as a whole, so its threshold could be quite different.", "series": "Other records change the material, its ending, the modifier, its coverage, the kicked atoms or the angle.", "method": "Born–Oppenheimer molecular dynamics in plane-wave PAW DFT, with r²SCAN in VASP, a cutoff of 400 eV and no dipole correction. It has Γ alone, Gaussian smearing of 0.08 eV, whose free energy it follows, and the PAW files Cl, H, O and Si.", "search": "The kicked atoms are given one common velocity, and the rest start still, at 0 K. Velocity Verlet moves them on VASP's forces, with no thermostat and a time step that keeps each move under about 0.1 Å. As bonds stretch, the electrons are solved again from spin-polarised starts, and a lower state is taken. A trial near the threshold then goes back to about where that state became the lower. The energy that it still gains is added to the outward motion of the kicked atoms and their ligands. A trial ends once the leading atom has turned back, or has come clear, with whatever it carries, by 2.5 Å more than the covalent radii's sum and at least 4 Å, or by 0.8 Å less once it's over the whole slab and pulled by under 0.2 eV/Å. One that does neither in 1.6 ps or 700 steps, or that nears the slab's next image, counts as not leaving. One that is clear counts as leaving if it has energy to spare. That is its kinetic energy along the normal, less the binding that remains and the numerical drift of the total energy, of which a hot molecule, or one with atoms that weren't kicked, is charged only its rise's share. The binding comes from the slab and the fragment calculated apart, each neutral and as it stands. Kicks are tried until one that takes it off and one that doesn't lie within 6%. That assumes that a stronger kick never does less, which can fail where the atom runs into others or can take them with it. Where that seemed likely, a weaker kick was tried too.", "limits": "This is one site and one direction, and counts only the first flight. What leaves is taken to be neutral, and the electrons stay in their lowest state that was found. Their total spin is free to change, which a real flight may be too quick for, and would then cost more. There are no vibrations, which would spread the threshold, and no spin–orbit coupling, which would lower it for a heavy open-shell atom. It isn't the ion energy at which sputtering begins, since an ion passes on only part of its energy, and that has to be turned outwards.", "check_against_measurements": "Three thresholds in r²SCAN were checked against electron-beam damage. A threshold's largest part is the energy to free an atom, which was checked by 24 elements' cohesive energies, without zero-point or spin–orbit terms. In r²SCAN those are a mean of 0.36 eV (6%) off, and the differences between elements 0.51 eV (25%), of which 94% have the right sign. The three thresholds meet the marks that were set beforehand, and those differences miss theirs, of 20%. Neither check has a surface of this sort, so it's unchecked.", "slab": "Cl₅H₁₉O₇₇Si₃₅, over 144 Å². The slab was cut from the bulk crystal, with five planes of Si. Its lowest layers are held at the bulk's places, and their cut bonds are capped with OH. Its top was annealed with the learned potential PET-MAD-S 1.6, and r²SCAN+rVV10 then chose among several forms. Of the surface before its modification: Its highest filled level lies at its back. The modified layer is the lowest, in r²SCAN+rVV10 in our DFT code, of those that learned potentials proposed after 6,075 trial structures. A plasma leaves a layer that is less ordered, and often thicker. Its lattice is r²SCAN+rVV10's, from our DFT code. Its free atoms were relaxed in r²SCAN in VASP, to a largest force of 0.03 eV/Å.", "threshold_in_r²SCAN": {"eV": 6.8, "between_eV": [6.619, 6.983], "found": "as the middle of those two kicks, to within 2.7%", "the_O_leaves_just_above_it_as": "OH", "ratio_to_the_frozen_removal_energy": 1.15}, "the_kicked_atoms": {"about": "In r²SCAN, before the kick. Bonds are judged by distance, up to 1.25 times the covalent radii's sum, but none is counted between a compound's cations, and only one for an H on a non-metal. Bader's charges scatter by about 0.1 e between like atoms.", "kicked_mass_Da": 17.0, "depth_of_the_O_under_the_highest_atom_Å": 0.72, "bonds_to_the_rest_Å": {"O–Si": [1.61]}, "bonds_within_the_group_Å": {"O–H": [0.96]}, "Bader_charges_e": {"the_kicked_O": -1.45, "the_whole_group": -0.78, "mean_of_the_atoms_that_hold_it": {"Si": 3.23}}, "the_slab's_gap_on_these_k_points_eV": 6.43}, "frozen_removal_energy": {"about": "The energy to take the kicked atoms far away with every atom frozen, theirs and the slab's, as single points on the r²SCAN structure. The slab and the free atoms are each neutral, and each the lowest that a few starting spins led to. The other methods start from r²SCAN's electronic states, and only rVV10 has long-range dispersion. Nothing relaxes, so it's more than a desorption energy.", "eV": {"r²SCAN": 5.92, "r²SCAN+rVV10": 6.0, "PBEsol": 6.22, "RPBE": 5.56, "HSE06": 5.88}, "the_methods": "agree that it costs energy", "spread_eV": 0.67, "spread_%_of_r²SCAN's": 11.3, "moments_in_r²SCAN_μB": {"free OH": 1, "the slab that is left": 1.0}}, "trials_in_r²SCAN": [{"kick_eV": 6.619, "outcome": "the O turned back", "after_fs": 112, "steps_calculated": 93, "highest_rise_of_the_group's_centre_Å": 2.24, "gained_by_changes_of_spin_state_eV": 0.02, "drift_of_the_total_energy_%_of_the_kick": 1.4}, {"kick_eV": 6.983, "outcome": "OH leaves", "after_fs": 77, "steps_calculated": 62, "highest_rise_of_the_group's_centre_Å": 2.79, "kinetic_energy_along_the_normal_eV": 0.28, "binding_that_remains_eV": 0.11, "spare_eV": 0.09, "gained_by_changes_of_spin_state_eV": 0.03, "drift_of_the_total_energy_%_of_the_kick": 1.1}, {"kick_eV": 8.592, "outcome": "OH leaves", "after_fs": 42, "steps_calculated": 37, "highest_rise_of_the_group's_centre_Å": 2.68, "kinetic_energy_along_the_normal_eV": 2.23, "binding_that_remains_eV": 0.09, "spare_eV": 2.08, "gained_by_changes_of_spin_state_eV": 0.01, "drift_of_the_total_energy_%_of_the_kick": 0.8}], "the_slowest_flight_that_left": {"about": "In r²SCAN, after the kick of 6.983 eV. The rise, the kinetic energy and the pull are along the normal, for the centre of mass of the kicked atoms with any ligands that hung on them, less any that have broken away. Their moment is that within the PAW spheres, which hold only part of it.", "columns": ["fs", "rise_Å", "kinetic_energy_eV", "the_cell's_potential_energy_eV", "pull_back_eV_per_Å", "moment_μB"], "rows": [[6.38, 0.53, 4.97, 1.96, 4.95, 0.0], [14.39, 1.05, 2.66, 4.01, 3.89, 0.0], [24.89, 1.52, 1.25, 5.36, 1.98, 0.51], [41.39, 2.03, 0.6, 5.91, 0.74, 0.67], [62.39, 2.51, 0.35, 6.28, 0.34, 0.7]], "hardest_pull_eV_per_Å": 4.98, "at_a_rise_of_Å": 0.44, "as_OH_comes_clear": {"angle_from_the_normal_deg": 31, "kinetic_energy_of_its_sideways_motion_eV": 0.1, "kinetic_energy_of_its_rotation_and_vibration_eV": 0.0, "kinetic_energy_of_the_slab_eV": 0.37, "largest_move_of_an_atom_of_the_slab_Å": 0.46}}, "tests_of_the_method": {"The frozen removal energy in r²SCAN on a shifted 2×2 mesh": {"eV": 5.92, "difference_eV": 0.0, "difference_%": 0.0}}, "structure": {"about": "In Å, with atoms counted from 0.", "cell": [[12.878, 0.0, 0.0], [-6.439, 11.153, 0.0], [0.0, 0.0, 24.5]], "symbols": ["Si", "Si", "Si", "Si", "Si", "Si", "Si", "O", "O", "O", "O", "O", "O", "O", "O", "O", "O", "O", "O", "O", "O", "Si", "Si", "Si", "Si", "Si", "Si", "Si", "O", "O", "O", "O", "O", "O", "O", "O", "O", "O", "O", "O", "O", "O", "H", "H", "H", "H", "H", "H", "H", "H", "H", "H", "H", "H", "H", "H", "O", "O", "Si", "O", "O", "Si", "O", "O", "Si", "O", "O", "O", "Si", "O", "O", "Si", "O", "O", "Si", "O", "O", "O", "Si", "O", "O", "Si", "O", "O", "Si", "O", "O", "O", "Si", "O", "O", "Si", "O", "O", "Si", "O", "O", "O", "Si", "O", "O", "Si", "O", "O", "Si", "O", "O", "O", "Si", "O", "O", "Si", "O", "O", "Si", "O", "Cl", "O", "O", "Si", "O", "O", "Si", "O", "O", "Si", "O", "H", "H", "H", "Cl", "H", "Cl", "Cl", "Cl", "H"], "positions": [[-0.493, 2.562, 3.098], [-1.413, 7.342, 3.098], [4.106, 0.968, 3.098], [3.186, 5.748, 3.098], [2.267, 10.528, 3.098], [7.786, 4.155, 3.098], [6.866, 8.935, 3.098], [0.478, 3.7, 3.697], [-0.442, 8.48, 3.697], [5.077, 2.107, 3.697], [4.157, 6.887, 3.697], [9.677, 0.514, 3.697], [8.757, 5.293, 3.697], [-5.042, 10.073, 3.697], [-2.709, 11.097, 4.291], [2.81, 4.724, 4.291], [1.891, 9.504, 4.291], [7.41, 3.131, 4.291], [6.49, 7.911, 4.291], [-0.869, 1.538, 4.291], [-1.789, 6.317, 4.291], [-3.974, 10.299, 4.89], [1.545, 3.926, 4.89], [0.625, 8.706, 4.89], [6.144, 2.333, 4.89], [5.224, 7.113, 4.89], [10.744, 0.739, 4.89], [-3.054, 5.519, 4.89], [0.299, 1.628, 2.0], [-0.621, 6.408, 2.0], [4.898, 0.035, 2.0], [3.978, 4.815, 2.0], [3.058, 9.595, 2.0], [8.578, 3.222, 2.0], [7.658, 8.001, 2.0], [-1.658, 3.46, 2.441], [-2.578, 8.24, 2.441], [2.942, 1.867, 2.441], [2.022, 6.647, 2.441], [7.541, 0.274, 2.441], [6.621, 5.054, 2.441], [5.701, 9.833, 2.441], [0.004, 0.703, 2.009], [-0.916, 5.483, 2.009], [-1.836, 10.263, 2.009], [3.683, 3.89, 2.009], [2.764, 8.669, 2.009], [8.283, 2.296, 2.009], [7.363, 7.076, 2.009], [10.314, 3.192, 2.192], [-3.484, 7.972, 2.192], [2.035, 1.599, 2.192], [1.115, 6.379, 2.192], [6.634, 0.006, 2.192], [5.714, 4.786, 2.192], [4.794, 9.565, 2.192], [2.06, 2.534, 5.561], [-4.605, 11.124, 6.113], [1.815, 1.454, 6.751], [0.356, 1.63, 7.388], [2.898, 1.578, 7.954], [-0.413, 2.285, 8.639], [0.539, 3.358, 9.388], [3.746, -0.408, 9.663], [2.553, -1.367, 10.193], [2.496, 2.344, 10.794], [1.123, 7.295, 5.485], [-5.584, 15.911, 6.081], [0.822, 6.248, 6.677], [-0.646, 6.466, 7.296], [1.9, 6.45, 7.847], [-1.372, 7.356, 8.417], [-0.402, 8.492, 9.016], [2.748, 4.814, 9.769], [1.747, 3.712, 10.388], [1.303, 7.198, 10.693], [6.617, 0.923, 5.502], [-0.062, 9.539, 6.085], [6.319, -0.126, 6.694], [4.876, 0.094, 7.351], [7.426, 0.087, 7.847], [4.141, 0.776, 8.619], [5.137, 1.828, 9.349], [8.229, -1.606, 9.764], [7.049, -2.565, 10.277], [7.085, 0.979, 10.868], [5.684, 5.696, 5.481], [-0.981, 14.356, 6.102], [5.433, 4.704, 6.732], [4.076, 5.069, 7.536], [6.615, 4.947, 7.785], [3.188, 5.888, 8.63], [3.914, 7.17, 9.303], [7.303, 3.382, 9.76], [6.3, 2.288, 10.366], [4.812, 7.548, 11.786], [4.728, 10.462, 5.468], [-1.933, 19.09, 6.083], [4.439, 9.431, 6.671], [3.007, 9.655, 7.379], [5.611, 9.673, 7.748], [2.227, 10.494, 8.531], [3.221, 11.593, 9.171], [6.341, 7.908, 9.578], [4.874, 8.071, 10.264], [4.65, 9.699, 10.327], [10.361, 4.153, 5.591], [3.627, 12.778, 6.091], [10.108, 3.091, 6.804], [8.753, 3.509, 7.579], [11.227, 3.084, 7.981], [7.861, 4.38, 8.613], [8.585, 5.649, 9.306], [12.064, 1.107, 9.696], [10.868, 0.147, 10.211], [9.374, 5.983, 11.764], [10.32, 0.803, 12.064], [9.389, 8.86, 5.41], [2.658, 17.504, 6.065], [9.092, 7.852, 6.625], [7.654, 8.114, 7.29], [10.247, 8.079, 7.721], [6.862, 8.923, 8.429], [7.791, 10.039, 9.134], [11.012, 6.42, 9.645], [9.513, 6.569, 10.269], [9.243, 8.185, 10.271], [9.567, 6.557, 12.51], [4.442, 6.679, 11.965], [7.932, 1.052, 11.329], [0.922, 4.49, 12.111], [0.884, 6.556, 11.283], [2.032, -0.791, 12.062], [6.033, -1.859, 11.89], [5.38, 3.195, 11.977], [3.273, 2.399, 11.37]], "held_atoms": [0, 1, 2, 3, 4, 5, 6, 7, 8, 9, 10, 11, 12, 13, 14, 15, 16, 17, 18, 19, 20, 21, 22, 23, 24, 25, 26, 27, 28, 29, 30, 31, 32, 33, 34, 35, 36, 37, 38, 39, 40, 41, 42, 43, 44, 45, 46, 47, 48, 49, 50, 51, 52, 53, 54, 55], "kicked_atoms": [95, 128], "direction_of_the_kick": [0, 0, 1], "moves_of_over_0.2_Å_by_the_end_of_the_trial_at_6.983_eV": {"O 89": [0.11, 0.17, 0.13], "O 92": [0.01, -0.16, 0.43], "O 95": [0.15, 0.7, 2.78], "O 100": [-0.11, -0.18, 0.19], "O 103": [0.02, -0.02, 0.21], "Si 104": [0.03, 0.0, 0.25], "O 105": [-0.03, 0.0, 0.24], "O 120": [-0.02, -0.13, 0.17], "H 128": [0.24, 0.7, 2.94]}}, "run_times": ["r²SCAN relaxation in VASP (136 atoms): 1,347 s on 32 vCPUs (Intel Xeon).", "single point in VASP (r²SCAN), 6 runs (134 to 136 atoms): 107 to 449 s each on 32 vCPUs (AMD EPYC, Intel Xeon).", "single points of a free atom or molecule in VASP, in several spin states (r²SCAN), 3 runs (2 atoms): 38 to 47 s each on 16 vCPUs (AMD EPYC, Intel Xeon).", "a leg of a r²SCAN trajectory in VASP, 5 runs (136 atoms): 671 to 4,556 s each on 32 vCPUs (AMD EPYC, Intel Xeon).", "single points in VASP (r²SCAN, r²SCAN+rVV10, PBEsol, RPBE), 2 runs (134 to 136 atoms): 161 to 344 s each on 32 vCPUs (AMD EPYC).", "single points of a free atom or molecule in VASP, in several spin states (r²SCAN, r²SCAN+rVV10, PBEsol, RPBE) (2 atoms): 60 s on 16 vCPUs (AMD EPYC).", "r²SCAN single point in VASP, with Bader's charges by critic2 (136 atoms): 208 s on 32 vCPUs (AMD EPYC).", "single points in VASP (r²SCAN, HSE06), 2 runs (134 to 136 atoms): 821 to 1,062 s each on 32 vCPUs (AMD EPYC).", "single points of a free atom or molecule in VASP, in several spin states (r²SCAN, HSE06) (2 atoms): 56 s on 16 vCPUs (AMD EPYC)."]}